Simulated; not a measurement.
{"formula": "Ca2SiO4", "space_group": "Pnma", "property": "refractive index and optical absorption", "method": {"name": "r²SCAN by independent particles, moved to HSE06's gap, without excitons, local fields, phonons or spin–orbit coupling", "program": "dft", "known_error": "In our tests on 54 crystals with direct gaps over 1.2 eV, it missed the refractive index measured below the gap by 3% on average, while Abbe numbers were about a quarter too high, and absorption near the edge was often only half the measured."}, "notes": ["The onsets share the error of HSE06's gap. In our tests on 19 crystals other than halides to which it gave over 6 eV, HSE06 missed the measured gap, mostly an edge of absorption, by 0.65 eV on average, and was usually too narrow.", "The remaining notes are on the crystal's structure and ground state.", "A crystal with this formula and space group has been made, but this one began from another, predicted structure, and needn't have the same arrangement of atoms.", "The gap in r²SCAN is typically 20 to 30% too narrow, by our tests."], "caution": "The crystal's structure or ground state is in some doubt; see the notes after the results.", "structure": {"cell": {"a": 9.698, "b": 7.015, "c": 5.345}, "sites": [["Ca", "4a", 0, 0, 0], ["Ca", "4c", 0.151, 0.25, 0.4904], ["Si", "4c", 0.3211, 0.25, 0.9917], ["O", "4c", 0.1527, 0.25, 0.9492], ["O", "4c", 0.3653, 0.25, 0.2892], ["O", "8d", 0.1181, 0.5609, 0.356]], "relaxed_in": "r²SCAN", "starting_structure": "a calculated one from the Materials Project"}, "values": {"refractive_index_at_long_wavelengths": 1.7, "electronic_permittivity": 2.89, "refractive_index_at_589_nm": 1.72, "birefringence_at_long_wavelengths": 0.007, "birefringence_at_589_nm": 0.007, "abbe_number": 58, "onset_of_direct_absorption_at_1_per_μm_eV": 6.71, "onset_above_band_gap_eV": 0.52, "onset_of_direct_absorption_at_10_per_μm_eV": 7.41, "direct_absorption_at_589_nm_per_μm": 0, "efficiency_of_an_ideal_solar_cell_0.5_μm_thick_by_direct_absorption_percent": 0.0}, "measured": ["Measured: refractive index 1.645 (γ (shannonite), at 589 nm, middle principal value).", "Measured: refractive index 1.654 (powder, at 589 nm, greatest principal value, petrographic microscope).", "Measured: refractive index 1.654 (γ, at 589 nm, greatest principal value).", "Measured: size of the birefringence 0.012 (γ)."], "ground_state": {"method": "r²SCAN", "program": "dft", "energy_above_hull_meV_per_atom": 40, "magnetic_order": "none"}, "notes_on_the_results": {"notes": ["Every transition is moved up by 0.98 eV, which makes the least direct gap 6.19 eV, as in HSE06. That is also its band gap.", "The transition across r²SCAN's least direct gap, at Γ, is forbidden or nearly so: its Kane energy 2|p|²/m is under 0.01 eV. The first transition at that point whose mean Kane energy is 1 eV or more lies 1.02 eV higher.", "Direct absorption that is under 1 per μm, but can still matter in a thick piece, begins at the least direct gap of 6.19 eV.", "Some polarisation reaches 1 per μm at 6.61 eV, and at 7.18 eV all of them do, a spread of 0.57 eV. By axis, it is first reached at 6.65 eV along a, 7.18 eV along b and 6.61 eV along c.", "Up to 13 eV, the mean ε₂, smoothed, has peaks of 3.6 at 9.7 eV and 3.5 at 11.6 eV.", "The remaining notes are on the crystal's structure and ground state.", "The crystal lies 40 meV per atom above another structure of this formula, a measured one (COD 9014595) in space group Pnma too but with its atoms arranged differently."]}, "run_times": {"this_property": ["HSE06 single point with band energies (28 atoms, 18 k-points, bands at 6 k-points): 35 s on 16 vCPUs (AMD EPYC).", "r²SCAN single point with independent-particle optics, 2 runs (28 atoms, 48 k-points): 29 s (1 k-point for the optics, 92 empty bands) and 7.6 min (120 empty bands) on 4 vCPUs (AMD EPYC).", "Together these used 42 vCPU-minutes."]}}